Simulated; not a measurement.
{"formula": "Ti2O", "space_group": "P-3m1", "property": "dilute substitutional solute", "of": {"solute": "Si"}, "method": {"name": "r²SCAN supercell, relaxed in a fixed cell and corrected for its strain", "program": "dft", "known_error": "In pure non-magnetic metals, plain r²SCAN missed 22 measured heats of solution by 0.13 eV on average and up to 0.5, 32 changes of volume by 0.6 Å³ and up to 3.8, with transition metals' the worst, and 18 bindings with a vacancy by 0.07 eV and up to 0.2, and all three heats at saturation were 0.3 to 0.7 eV too high; no compound was checked."}, "notes": ["One atom of Si took the place of one of Ti or O in a supercell of 72 atoms that repeats every 9.6 Å, and the atoms were relaxed in the fixed cell. Each of two unlike sites was calculated.", "No site between the atoms was calculated. Each relaxation kept its starting symmetry, so a lower form with less would have been missed. Zero-point motion and the entropy of vibrations are left out.", "The remaining notes are on the crystal's structure and ground state.", "A real form can lie above another if it is made at high pressure or temperature. DFT can also misrank two forms, as r²SCAN puts rutile above anatase, and hcp Co above bcc."], "caution": "The crystal's structure or ground state is in some doubt; see the notes after the results.", "values": {"replaces": "Ti", "heat_of_solution_from_its_element_eV": 1.01, "chemical_potential_of_the_replaced_atom_for_that_heat_from_its_element_eV": -0.33, "heat_of_solution_at_saturation_eV": 2.72, "change_of_volume_Å3_per_solute_atom": 1.4}, "structure": {"cell": {"a": 2.952, "c": 4.813}, "sites": [["Ti", "2d", "1/3", "2/3", 0.2688], ["O", "1a", 0, 0, 0]], "relaxed_in": "r²SCAN", "starting_structure": "a calculated one from the Materials Project"}, "ground_state": {"method": "r²SCAN", "program": "dft", "energy_above_hull_meV_per_atom": 6, "magnetic_order": "none"}, "notes_on_the_results": {"notes": ["Its heat of solution on Ti is 1.01 eV, counted from Si (space group Fd-3m). That is for the growth of the host that favours the solute most, with a chemical potential, counted from the element at 0 K, of −0.33 eV for Ti, in equilibrium with solid TiO from the Materials Project. It would be 2.19 eV on O, in the growth that favours each. So those differences aren't site preferences. In a growth in which the host is poorest in Ti, the Si prefers the site of Ti to that of O by 1.47 eV. In a growth in which the host is poorest in O, the Si prefers the site of Ti to that of O by 1.03 eV. At saturation the heat on Ti is 2.72 eV, with chemical potentials, counted from the elements at 0 K, of −1.71 eV for Si and −0.33 eV for Ti, in equilibrium with solid TiO from the Materials Project and solid Ti₃SiO from Alexandria. That heat depends on how stable solid Ti₃SiO really is, for which only a predicted structure was used. The higher that is, the less dissolves.", "Relaxing moves the nearest atoms: 3 O by 0.16 Å outwards on average. By the cell's stress and the host's bulk modulus, each atom of Si would swell the crystal by 1.4 Å³, or 12% of a mean atom's volume. No moment was put on the solute.", "The remaining notes are on the crystal's structure and ground state.", "The crystal lies 6 meV per atom above another structure of this formula, one built by analogy with a form of Ti₆O₂N, in space group Pnnm."]}, "run_times": {"this_property": ["Choice of a supercell: 3 s on 16 vCPUs (AMD EPYC).", "r²SCAN single point, 3 runs (3 atoms, 4,608 k-points): 8 to 10 s each on 4 vCPUs (AMD EPYC), summing to 28 s.", "r²SCAN single point, 4 runs (72 atoms): from 47 s (3×3×3 k-mesh, spin-polarised) to 2.8 min (192 k-points) on 16 vCPUs (AMD EPYC), summing to 6.5 min.", "r²SCAN relaxation in a fixed cell, 4 runs (72 atoms, 3×3×3 k-mesh): from 47 s (5 steps) to 1.7 min (7 steps) on 16 vCPUs (AMD EPYC), summing to 4.4 min.", "Together these used 2.9 vCPU-hours.", "Its runs, timed or not, include those on the perfect crystal, but not any shared ones behind its elements' energies and its competing phases."]}}